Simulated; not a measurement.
{"series": "Core levels after a step on several surfaces: first AlEt₃ monomer binds at X–H and loses Et as C₂H₆; and in this step NH₃ replaces the grafted group's Et with NH₂, releasing C₂H₆", "what_changes": "the surface", "about": "These values are gathered from the members' own records, and the series may have further members that aren't given here. A pair of members is compared in the methods that have both. The methods disagree on it if two put it in opposite orders, each by more than any stated margin, and it's otherwise too close to tell if one is within that margin. Signs are counted likewise. A percentage is null where the mean size is within the margin. Agreement between methods doesn't show that they're right.", "quantities": [{"quantity": "Al 2p3/2 binding energy from the clean face's vacuum level, in eV", "methods_and_checks": ["Plane-wave PAW DFT in VASP 6.6.1, as the difference of total energies with and without a core hole, corrected on a surface for the hole's periodic images. Each functional takes the same structure, which r²SCAN+rVV10 in our DFT code relaxed, mostly from a learned potential's proposal. Each element's binding energies are tied to one measured line, so the functionals' agreement on their size shows little, and it's their changes between members that test them. The runs have a frozen core, and on our test molecules r²SCAN's 2p shifts of Al, Si, P and S were on average 6 to 7% larger than all-electron PySCF's, by up to 0.6 eV, and some metals' were off by as large a share or more. A small shift whose initial- and final-state parts nearly cancel can be off by a larger one. A member with unlike atoms of an element gives the sort that its note names. Unless the quantity names an element, that atom can be of another element from one member to the next, as the one that binds comes first. Outside metals each face has its own zero, its vacuum level, so a change of binding energy between faces includes that of their potentials, and spectra wouldn't show it as it stands. Members can differ in their site and coverage, and their own records have the known errors."], "members": [{"member": "AlN(10-10), with one NH₂ on each top Al and one H on each top N", "note": "2p3/2 of Al in C2H7AlN, bonded to N and C, and to 2 N of the surface; its sort is unchecked against measurements", "r²SCAN": 77.24, "HSE06": 77.18, "PBEsol": 77.06}, {"member": "α-cristobalite SiO₂(101) with 4.9 single silanols per nm²", "note": "2p3/2 of Al in C2H7AlN, bonded to N and C, and to 2 O of the surface; its sort is unchecked against measurements", "r²SCAN": 79.34, "HSE06": 79.31, "PBEsol": 79.2}, {"member": "β-Si₃N₄(0001) with 6.0 NH₂ and 6.0 NH per nm²", "note": "2p3/2 of Al in C2H7AlN, bonded to N and C, and to 3 N of the surface; its sort is unchecked against measurements", "r²SCAN": 76.97, "HSE06": 76.9, "PBEsol": 76.82}], "agreement": {"margin": 0.1, "all methods": {"on_each_member's_sign": {"agree": 3, "disagree": 0}, "on_each_pair's_order": {"agree": 3, "disagree": 0}}, "HSE06 against r²SCAN": {"on_each_member's_sign": {"agree": 3, "disagree": 0}, "on_each_pair's_order": {"agree": 3, "disagree": 0}, "mean_difference": -0.0533, "mean_absolute_difference_as_percent_of_the_mean_size": 0.1, "mean_absolute_difference_in_changes_between_members_as_percent_of_their_mean_size": 1.7}, "PBEsol against r²SCAN": {"on_each_member's_sign": {"agree": 3, "disagree": 0}, "on_each_pair's_order": {"agree": 3, "disagree": 0}, "mean_difference": -0.157, "mean_absolute_difference_as_percent_of_the_mean_size": 0.2, "mean_absolute_difference_in_changes_between_members_as_percent_of_their_mean_size": 1.7}}}, {"quantity": "N 1s binding energy from the clean face's vacuum level, in eV", "methods_and_checks": ["Plane-wave PAW DFT in VASP 6.6.1, as the difference of total energies with and without a core hole, corrected on a surface for the hole's periodic images. Each functional takes the same structure, which r²SCAN+rVV10 in our DFT code relaxed, mostly from a learned potential's proposal. Each element's binding energies are tied to one measured line, so the functionals' agreement on their size shows little, and it's their changes between members that test them. The runs have a frozen core, and on our test molecules r²SCAN's 2p shifts of Al, Si, P and S were on average 6 to 7% larger than all-electron PySCF's, by up to 0.6 eV, and some metals' were off by as large a share or more. A small shift whose initial- and final-state parts nearly cancel can be off by a larger one. A member with unlike atoms of an element gives the sort that its note names. Unless the quantity names an element, that atom can be of another element from one member to the next, as the one that binds comes first. Outside metals each face has its own zero, its vacuum level, so a change of binding energy between faces includes that of their potentials, and spectra wouldn't show it as it stands. Members can differ in their site and coverage, and their own records have the known errors."], "members": [{"member": "AlN(10-10), with one NH₂ on each top Al and one H on each top N", "note": "1s of N in C2H7AlN, bonded to 2 H and Al; its sort is unchecked against measurements", "r²SCAN": 401.69, "HSE06": 401.68, "PBEsol": 401.7}, {"member": "α-cristobalite SiO₂(101) with 4.9 single silanols per nm²", "note": "1s of N in C2H7AlN, bonded to 2 H and Al; its sort is unchecked against measurements", "r²SCAN": 403.89, "HSE06": 403.9, "PBEsol": 403.93}, {"member": "β-Si₃N₄(0001) with 6.0 NH₂ and 6.0 NH per nm²", "note": "1s of N in C2H7AlN, bonded to 2 H and Al; its sort is unchecked against measurements", "r²SCAN": 401.72, "HSE06": 401.7, "PBEsol": 401.8}], "agreement": {"margin": 0.1, "all methods": {"on_each_member's_sign": {"agree": 3, "disagree": 0}, "on_each_pair's_order": {"agree": 2, "disagree": 0, "too_close_to_tell": 1}}, "HSE06 against r²SCAN": {"on_each_member's_sign": {"agree": 3, "disagree": 0}, "on_each_pair's_order": {"agree": 2, "disagree": 0, "too_close_to_tell": 1}, "mean_difference": -0.00667, "mean_absolute_difference_as_percent_of_the_mean_size": 0.0, "mean_absolute_difference_in_changes_between_members_as_percent_of_their_mean_size": 1.4}, "PBEsol against r²SCAN": {"on_each_member's_sign": {"agree": 3, "disagree": 0}, "on_each_pair's_order": {"agree": 2, "disagree": 0, "too_close_to_tell": 1}, "mean_difference": 0.0433, "mean_absolute_difference_as_percent_of_the_mean_size": 0.0, "mean_absolute_difference_in_changes_between_members_as_percent_of_their_mean_size": 3.2}}}, {"quantity": "C 1s binding energy from the clean face's vacuum level, in eV", "methods_and_checks": ["Plane-wave PAW DFT in VASP 6.6.1, as the difference of total energies with and without a core hole, corrected on a surface for the hole's periodic images. Each functional takes the same structure, which r²SCAN+rVV10 in our DFT code relaxed, mostly from a learned potential's proposal. Each element's binding energies are tied to one measured line, so the functionals' agreement on their size shows little, and it's their changes between members that test them. The runs have a frozen core, and on our test molecules r²SCAN's 2p shifts of Al, Si, P and S were on average 6 to 7% larger than all-electron PySCF's, by up to 0.6 eV, and some metals' were off by as large a share or more. A small shift whose initial- and final-state parts nearly cancel can be off by a larger one. A member with unlike atoms of an element gives the sort that its note names. Unless the quantity names an element, that atom can be of another element from one member to the next, as the one that binds comes first. Outside metals each face has its own zero, its vacuum level, so a change of binding energy between faces includes that of their potentials, and spectra wouldn't show it as it stands. Members can differ in their site and coverage, and their own records have the known errors."], "members": [{"member": "AlN(10-10), with one NH₂ on each top Al and one H on each top N", "note": "1s of C in C2H7AlN, bonded to 2 H, C and Al; its sort is unchecked against measurements", "r²SCAN": 287.85, "HSE06": 287.9, "PBEsol": 287.92}, {"member": "α-cristobalite SiO₂(101) with 4.9 single silanols per nm²", "note": "1s of C in C2H7AlN, bonded to 2 H, C and Al; its sort is unchecked against measurements", "r²SCAN": 288.98, "HSE06": 289.04, "PBEsol": 289.11}, {"member": "β-Si₃N₄(0001) with 6.0 NH₂ and 6.0 NH per nm²", "note": "1s of C in C2H7AlN, bonded to 2 H, C and Al; its sort is unchecked against measurements", "r²SCAN": 287.42, "HSE06": 287.46, "PBEsol": 287.55}], "agreement": {"margin": 0.1, "all methods": {"on_each_member's_sign": {"agree": 3, "disagree": 0}, "on_each_pair's_order": {"agree": 3, "disagree": 0}}, "HSE06 against r²SCAN": {"on_each_member's_sign": {"agree": 3, "disagree": 0}, "on_each_pair's_order": {"agree": 3, "disagree": 0}, "mean_difference": 0.05, "mean_absolute_difference_as_percent_of_the_mean_size": 0.0, "mean_absolute_difference_in_changes_between_members_as_percent_of_their_mean_size": 1.3}, "PBEsol against r²SCAN": {"on_each_member's_sign": {"agree": 3, "disagree": 0}, "on_each_pair's_order": {"agree": 3, "disagree": 0}, "mean_difference": 0.11, "mean_absolute_difference_as_percent_of_the_mean_size": 0.0, "mean_absolute_difference_in_changes_between_members_as_percent_of_their_mean_size": 3.8}}}, {"quantity": "shift from the substrate's own line, of a surface atom that the species has changed, in eV", "methods_and_checks": ["Plane-wave PAW DFT in VASP 6.6.1, as the difference of total energies with and without a core hole, corrected on a surface for the hole's periodic images. Each functional takes the same structure, which r²SCAN+rVV10 in our DFT code relaxed, mostly from a learned potential's proposal. Each element's binding energies are tied to one measured line, so the functionals' agreement on their size shows little, and it's their changes between members that test them. The runs have a frozen core, and on our test molecules r²SCAN's 2p shifts of Al, Si, P and S were on average 6 to 7% larger than all-electron PySCF's, by up to 0.6 eV, and some metals' were off by as large a share or more. A small shift whose initial- and final-state parts nearly cancel can be off by a larger one. A member with unlike atoms of an element gives the sort that its note names. Unless the quantity names an element, that atom can be of another element from one member to the next, as the one that binds comes first. Outside metals each face has its own zero, its vacuum level, so a change of binding energy between faces includes that of their potentials, and spectra wouldn't show it as it stands. Members can differ in their site and coverage, and their own records have the known errors."], "members": [{"member": "AlN(10-10), with one NH₂ on each top Al and one H on each top N", "note": "1s of surface N bonded to 3 Al, and to Al of the species; its sort is unchecked against measurements", "r²SCAN": 0.06, "HSE06": 0.06, "PBEsol": 0.06}, {"member": "α-cristobalite SiO₂(101) with 4.9 single silanols per nm²", "note": "1s of surface O bonded to Si, and to Al of the species; its sort is unchecked against measurements", "r²SCAN": -1.31, "HSE06": -1.34, "PBEsol": -1.26}, {"member": "β-Si₃N₄(0001) with 6.0 NH₂ and 6.0 NH per nm²", "note": "1s of surface N bonded to 2 Si, and to Al of the species; its sort is unchecked against measurements", "r²SCAN": -0.49, "HSE06": -0.47, "PBEsol": -0.46}], "agreement": {"margin": 0.1, "all methods": {"on_each_member's_sign": {"agree": 2, "disagree": 0, "too_close_to_tell": 1}, "on_each_pair's_order": {"agree": 3, "disagree": 0}}, "HSE06 against r²SCAN": {"on_each_member's_sign": {"agree": 2, "disagree": 0, "too_close_to_tell": 1}, "on_each_pair's_order": {"agree": 3, "disagree": 0}, "mean_difference": -0.00333, "mean_absolute_difference_as_percent_of_the_mean_size": 2.7, "mean_absolute_difference_in_changes_between_members_as_percent_of_their_mean_size": 3.6}, "PBEsol against r²SCAN": {"on_each_member's_sign": {"agree": 2, "disagree": 0, "too_close_to_tell": 1}, "on_each_pair's_order": {"agree": 3, "disagree": 0}, "mean_difference": 0.0267, "mean_absolute_difference_as_percent_of_the_mean_size": 4.3, "mean_absolute_difference_in_changes_between_members_as_percent_of_their_mean_size": 3.6}}}]}